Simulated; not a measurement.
{"fragment": "Rh(Me-amd)(CO)2", "formula": "RhC6H9N2O2", "covered_by": "Me-amd*, 3 in the cell, or 1.9 a nm²", "abbreviations": {"Me-amd": "N,N'-dimethylacetamidinate, C4H9N2"}, "face": "Rh(111)", "about": "Part of a network of reactions for the thermal atomic layer deposition of Rh on itself. The slab was cut from the crystal at rev-vdW-DF2's lattice (a = 3.811 Å), and is 6.6 Å thick, with its lowest 50% of atoms held. In rev-vdW-DF2's tests of this slab with Cl, CO and an adatom, a finer k-mesh than the energies' moved an energy of adsorption by up to 0.01 eV (0.6%), a wider cell (where the site was the same) by 0.04 eV (2.1%), and more held layers by 0.06 eV (3.0%), where the percentages are of those energies' mean size. The clean slab has no moment in rev-vdW-DF2, but r²SCAN+rVV10 has a magnetic state that is 3 meV an atom lower, which isn't used.", "method": "Plane-wave PAW DFT in our DFT code. rev-vdW-DF2 made the structures and vibrations, from starts that learned potentials proposed, and r²SCAN+rVV10, optB88-vdW and RPBE are single points on those structures. optB88-vdW is close kin to rev-vdW-DF2, so their agreement shows little. RPBE has no dispersion, so it binds large fragments too weakly, to the slab and to each other. A star marks what is adsorbed. Energies are electronic, with no zero-point energy unless they say so. PET-MAD ran with D3 dispersion. The slab is Rh100, with its lowest 50 atoms held, in a cell of 1.57 nm² by 25 Å, with a dipole correction. Its k-mesh is 2×2 shifted for structures and 3×3 for energies, which are extrapolated from a Gaussian smearing of 0.2 eV. Each energy had a search for lower electronic states. rev-vdW-DF2's also tested for a magnet, and the other methods have spin only where it found one. In a bond or a structure the slab's atoms are marked (s) and the layer's (l), and z is from the slab's highest atom under the layer alone. Atoms count as bonded within 1.22 times the sum of their covalent radii plus 0.1 Å, and hollows of different stacking aren't told apart. Wavenumbers are with the slab held still, so by the reduced mass the stretch of a bond to one of its atoms is too low, by up to about half where that atom is much the lighter. The layer is held still too, so the stretch of a heavy atom's bond to one of its light atoms can be several times too low. The layer's copies are spectators, and whatever the equation names is added to them. Every structure has that same count, which stay whole on the slab but are arranged anew, and its energy is taken against the layer alone, as its own search arranged it, which needn't be the lowest way. What is added can squeeze the spectators into the rest of a small cell, which can cost more than on a wide face at this coverage. Only a metal atom that is added, bare or in a complex, may bond to spectators, and not if one of its ligands is their like. Any other bond to one counts as another species, and so as another step. Whether such a layer would form, or last at a process's temperature, isn't tested here.", "the_layer_alone_in_rev-vdW-DF2": {"copies_by_their_bonds": {"N to 1 Rh (×2)": 3}}, "known_errors": ["Against 9 binding energies of H, O and small molecules on Ru, Rh and Ir, derived from measurements, the mean absolute error was 0.33 eV (29% of the mean size) in rev-vdW-DF2, 0.49 (43%) in r²SCAN+rVV10, 0.33 (29%) in optB88-vdW and 0.29 (25%) in RPBE. In rev-vdW-DF2, all of them were too strong. RPBE's error is mostly that of NH₃ and two alkanes, which it binds too weakly or not at all. In rev-vdW-DF2, 7 differences between them of over 0.2 eV (0.61 on average) were 25% off, and 100% had the right sign. So rev-vdW-DF2 missed our pass mark (0.2 eV and 25%, with differences under 50% off and 85% right in sign). Trends between faces are barely tested. No measured case had a halogen, a precursor or a large ligand, or was on Mo or a compound.", "In all 26 whole reactions that were checked against tabulated enthalpies (of metal halides, carbonyls and RuO₄), all four methods put the way from the gaseous precursor to the film too far uphill, by a mean 1.6 to 1.9 eV a molecule (47% to 57% of the mean size). Their spread doesn't show this error, and how it's shared among the steps is unknown.", "That check is of clean faces. Among spectators only two values were checked, water's binding among O on Ru and CO's barrier to burning among O on Rh (with 0.44 of a layer, against the measured 0.5), and the mean absolute error was 0.18 eV (20% of the mean size) in rev-vdW-DF2, 0.33 (37%) in r²SCAN+rVV10, 0.18 (21%) in optB88-vdW and 0.27 (30%) in RPBE. These are too few for a pass.", "A lower arrangement may exist. A fragment that is no step's reactant has seldom had such a start.", "Of 161 random states and tops on covered faces, a search twice as long from another seed found one lower by over 0.1 eV for 29 (18%), by 1.12 eV at most, and only a higher one for 25. It found one for 1 of the 2 that had none.", "In 14 random cases with no spin in the narrower cells, VASP's r²SCAN+rVV10 gave the saddles' heights over their two ends within 0.008 eV of this program's on average (1.0% of their mean size), and 0.04 eV at worst."], "search": "The learned potential PET-MAD relaxed 56 starts, and then 32 changes to the lowest. The starts brought the free molecule down onto the layer or into a hole in it, or took its poses from the clean face, so a lower form may lie behind a barrier. Another learned potential relaxed the lowest again. DFT relaxed 5 of the proposed structures. The given state is from one that was taken from the path of a step.", "reaction": "Rh(Me-amd)(CO)2(g) → Rh(Me-amd)(CO)2*", "its_energy_eV": {"covered": {"rev-vdW-DF2": -3.35, "r²SCAN+rVV10": -4.01, "optB88-vdW": -3.43, "RPBE": -0.01, "range": "4.00 eV, 148% of their mean size (0.66 eV without RPBE)", "signs": "too near zero to tell"}, "clean": {"rev-vdW-DF2": -3.56, "r²SCAN+rVV10": -4.22, "optB88-vdW": -3.51, "RPBE": -0.97}}, "rise_from_the_clean_face_eV": {"r²SCAN+rVV10": 0.22, "optB88-vdW": 0.08, "RPBE": 0.97, "signs": "agree"}, "entrance": "PET-MAD pressed the molecule through the layer onto the slab and lifted it off in several ways, and DFT relaxed only the highest point of the lowest one or two, with the height of its centre held and springs that keep its bonds from stretching far, which can raise it. A point whose layer then moved by over 0.8 Å is passed over, so the easiest way in may be lower. It lay 6.9 Å from the slab, and at -0.38 eV against the free molecule in rev-vdW-DF2. So no clear barrier over the gas was seen, but the potential may hide one further in. The layer moved by up to 0.3 Å in that relaxation, so a point further in may lie higher.", "in_rev-vdW-DF2": {"bonded": "Rh to 3 Rh; N to 1 Rh (×2); C to 3 Rh", "bonded_on_the_clean_face": "Rh to 3 Rh; N to 1 Rh; C to 3 Rh; C to 1 Rh", "bonds_to_the_slab_Å": {"Rh1–Rh(s)": [2.56, 2.64, 2.88], "N6–Rh(s)": [2.12], "N12–Rh(s)": [2.07], "C19–Rh(s)": [2.11, 2.13, 2.38]}, "own_bonds_Å": {"Rh1–N6": 2.27, "C2–N6": 1.48, "N6–C7": 1.39, "C7–C8": 1.51, "C7–N12": 1.32, "N12–C13": 1.47, "Rh1–C17": 1.85, "C17–O18": 1.17, "Rh1–C19": 1.98, "C19–O20": 1.23}, "bader_charge_e": -0.79, "bader_charges_e": {"Rh1": 0.37, "C2": 0.3, "N6": -0.99, "C7": 0.97, "C8": 0.02, "N12": -1.06, "C13": 0.32, "C17": 0.85, "O18": -1.16, "C19": 0.56, "O20": -1.1}, "work_function_eV": {"the_layer_alone": 3.41, "with_it": 3.34}, "wavenumbers_cm-1": "53 62 71 81 90 96 109 132 151 162 175 183 189 224 240 255 266 321 343 348 364 371 429 451 455 487 512 525 605 792 942 996 1005 1062 1074 1089 1105 1120 1276 1345 1361 1379 1398 1402 1412 1416 1440 1445 1482 1507 1878 2863 2882 2919 2942 2954 2955 2961 3003 3082", "to_the_nearest_spectators_Å": ["H3–H(l) 2.17", "O20–H(l) 2.25", "O20–C(l) 3.01"], "structure_Å": "Rh1 0.00 0.00 2.05; C2 1.65 2.37 2.86; H3 2.54 3.03 2.94; H4 0.89 2.92 2.28; H5 1.24 2.17 3.86; N6 1.97 1.13 2.12; C7 2.82 0.24 2.75; C8 3.05 0.42 4.23; H9 3.48 1.42 4.42; H10 2.10 0.36 4.79; H11 3.73 -0.32 4.64; N12 3.39 -0.74 2.08; C13 4.09 -1.79 2.82; H14 5.06 -1.44 3.22; H15 4.30 -2.62 2.13; H16 3.47 -2.18 3.64; C17 -0.25 -1.07 3.54; O18 -0.54 -1.73 4.46; C19 -1.79 0.64 1.50; O20 -2.69 1.14 2.18; Rh(s) 0.79 -0.98 -0.18; Rh(s) -0.61 1.46 -0.07; Rh(s) -1.87 -0.88 0.04; Rh(s) 2.09 1.42 0.02; Rh(s) 3.44 -0.89 0.02; Rh(s) -3.35 1.45 -0.10; H(l) 4.68 3.18 3.31; H(l) -3.28 3.17 2.95; C(l) -5.37 -0.10 2.79"}, "notes": ["Rh(Me-amd)(CO)2* is bound differently on the clean face (Rh to 3 Rh; N to 1 Rh; C to 3 Rh; C to 1 Rh), so the two faces' values are of unlike states."], "notes_on_the_results": {"doubts": ["Rh(Me-amd)(CO)2* on the clean face has a ligand that touches its Rh only by another atom than the usual C, which is 2.60 Å away."]}, "run_times": ["a search for a fragment's layers with the learned potential PET-MAD (220 atoms): 6,507 s on 16 vCPUs (AMD EPYC).", "anneals by molecular dynamics, and relaxations with a learned potential, and not DFT (145 atoms): 145 s on one shared H100.", "relaxations with a learned potential, and not DFT, 2 runs (145 to 165 atoms): 2 s each on one shared H100.", "rev-vdW-DF2 relaxation of a slab in our DFT code, 9 runs (145 to 165 atoms): 347 to 2,064 s each on 16 vCPUs (AMD EPYC, Intel Xeon).", "rev-vdW-DF2 single point on a slab in our DFT code, with a search for lower electronic states, 5 runs (145 to 165 atoms): 60 to 1,263 s each on 16 vCPUs (AMD EPYC, Intel Xeon).", "a search for a fragment's poses with the learned potential PET-MAD (120 atoms): 2,304 s on 16 vCPUs (AMD EPYC).", "a search for a fragment's poses among spectators with the learned potential PET-MAD (165 atoms): 1,945 s on 16 vCPUs (AMD EPYC).", "r²SCAN+rVV10 single point on a slab in our DFT code, with a search for lower electronic states, 4 runs (145 to 165 atoms): 341 to 584 s each on 16 vCPUs (AMD EPYC, Intel Xeon).", "optB88-vdW single point on a slab in our DFT code, with a search for lower electronic states, 4 runs (145 to 165 atoms): 149 to 270 s each on 16 vCPUs (AMD EPYC, Intel Xeon).", "RPBE single point on a slab in our DFT code, with a search for lower electronic states, 4 runs (145 to 165 atoms): 73 to 179 s each on 16 vCPUs (AMD EPYC, Intel Xeon).", "rev-vdW-DF2 force constants of an adsorbate by finite differences in our DFT code, 4 runs (165 atoms): 1,530 to 4,243 s each on 16 vCPUs (Intel Xeon).", "rev-vdW-DF2 relaxation with a molecule's height held in our DFT code, with the learned potential PET-MAD choosing the steps, 2 runs (165 atoms): 785 to 1,682 s each on 16 vCPUs (AMD EPYC, Intel Xeon).", "a run of our DFT code that needed more memory, 2 runs (145 to 165 atoms): 509 to 671 s each on 16 vCPUs (Intel Xeon).", "rev-vdW-DF2 single point on a slab in our DFT code, with a search for lower electronic states, 2 runs (145 to 165 atoms): 579 to 642 s each on 32 vCPUs (AMD EPYC)."]}